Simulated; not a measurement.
{"material": "amorphous Si₀.₆Ta₀.₄O₁.₆N₀.₄ on monolayer WS₂", "family": "amorphous insulators on monolayer channels", "design": {"channel": "WS2", "host": "Si", "guest": "Ta", "share": 0.4, "nitrogen": 0.2}, "what": "one periodic stack of amorphous Si₀.₆Ta₀.₄O₁.₆N₀.₄ and monolayer WS₂, with two interfaces", "formula": "Ta16W12H8N16O68S24Si24", "method": "A stack is periodic, with one perfect trigonal prismatic sheet of 12 formula units between the two faces of a film of the insulator. The film was melted and quenched alone by the learned potential PET-MAD, with every mass set to 25 u, and four hydrogens on each face, which extra anions balance (two H₂O in an oxide). Restraints kept it within 21 Å, the anions apart, and each hydrogen on an anion near its face. That potential, with D3's dispersion, laid the sheet on the film and set the stack's height. Then r²SCAN+rVV10 relaxed its atoms for up to about eight steps at Γ, and r²SCAN at one other k-point lined up the sheet and the film's middle by the potentials at their atoms. The insulator's edges are medians over 6 cells of the glass alone, which PET-MAD quenched and r²SCAN relaxed. They are from PBE0 with 1/ε∞ of exact exchange, in one snapshot of PET-MAD's zero-point and 300 K vibrations. The sheet is cut from the 2H crystal, as r²SCAN+rVV10 relaxes that. Its edges are the free sheet's in HSE06, each moved as spin–orbit coupling moves r²SCAN's. The code is our DFT code, but for the crystal, the spin–orbit shifts and the glass's ε∞, which are VASP's.", "check_against_measurements": {"summary": "This method failed its check, against 20 barriers for holes by photoemission on MoS₂ and WS₂ of one or more layers. A change of insulator was 1.31 eV off (root mean square), where 0.5 was allowed and predicting no change gives 1.28. The values were 1.0 eV off, and the worst, one each of TiO₂ and ZnO, 2.5 eV. Three changes of channel on silica were 0.95 eV off, against 0.57. Six conduction edges by internal photoemission were from 0.4 eV too low to 1.4 eV too high. These figures are from before hydrogen was tethered to the anions in the melt. The channel's gap, which the barrier for electrons subtracts, is unchecked, as are the density, the permittivity and the bonds.", "properties": {}}, "caveats": ["The barriers rest on the dipoles of the film's faces, which the potential and the assumed amount of hydrogen set, and the standard errors leave that out. The potential feels no long-range field, and nothing keeps a film unpolarised. So a stack's barriers are for the film's middle, between faces whose own can differ by 2 eV. An insulator that is grown on a sheet may meet it quite differently, and its screening of the sheet's gap isn't included.", "A stack has a gap if r²SCAN gives it over 0.3 eV at its one k-point. The others are averaged in, and the mean is unsound if they are the majority.", "By our own rule, a cell is partly crystallised if its cations' strongest Bragg peak is over half a perfect crystal's. Glassy ones have 0.15 to 0.4 of it, and some lie between.", "The hybrid's gaps of these glasses can miss those of real films by about 2 eV either way. Silica's is 9.9 eV against a measured 8.9 (Afanas'ev and Stesmans, 2000).", "The quick quench leaves defects in some films, such as molecules of water, or silicon with under four anions."], "against_photoemission": "This very pair wasn't compared. In the check's SiO₂ on monolayer WS₂, the barrier for holes is 0.97 eV above one group's measured value. In the check's SiO₂ on multilayer WS₂, the insulator's conduction edge over the channel's valence edge is 0.59 eV above one group's measured value, and the barrier for holes is 0.85 eV above one group's measured value. Nitrogen moves the valence edge, and this design may miss by another amount.", "this_stack": {"electron_barrier_ev": 1.003, "hole_barrier_ev": 2.376, "r2scan_gap_at_one_k_point_ev": 2.246}, "mean_of_all_stacks": {"electron_barrier_ev": 1.044, "hole_barrier_ev": 2.334, "percent_with_a_gap": 81.25}, "partly_crystallised": false, "strongest_bragg_peak_of_the_cations": 0.251, "closest_pair_across_without_hydrogen": {"atoms": "S–O", "angstrom": 2.95}, "hydrogens_on_no_anion": 0, "oxygens_with_two_or_more_hydrogens": 0, "silicons_with_under_four_anions": 0, "quench_ps": 14.4, "structure_from_learned_potential": {"lattice_angstrom": [[10.97, 0.0, 0.0], [-5.485, 9.5, 0.0], [0.0, 0.0, 27.322]], "sites_fractional": [["W", 0.1633, 0.6464, 0.0589], ["S", 0.8315, 0.3137, 0.0019], ["S", 0.829, 0.3131, 0.1162], ["W", 0.3295, 0.979, 0.0585], ["S", 0.9974, 0.6466, 0.0018], ["S", 0.9972, 0.647, 0.1162], ["W", 0.1636, 0.1459, 0.0591], ["S", 0.83, 0.8131, 0.0021], ["S", 0.8309, 0.8137, 0.1165], ["W", 0.33, 0.4794, 0.0594], ["S", 0.9968, 0.1468, 0.0022], ["S", 0.9973, 0.1454, 0.1163], ["W", 0.4969, 0.8131, 0.059], ["S", 0.1616, 0.4771, 0.003], ["S", 0.163, 0.4805, 0.1162], ["W", 0.4974, 0.3144, 0.0589], ["S", 0.1627, 0.979, 0.0015], ["S", 0.1645, 0.9799, 0.1158], ["W", 0.6637, 0.6462, 0.0595], ["S", 0.3299, 0.3131, 0.0024], ["S", 0.3306, 0.3129, 0.1163], ["W", 0.8306, 0.9797, 0.0593], ["S", 0.4965, 0.6457, 0.0023], ["S", 0.4966, 0.647, 0.1165], ["W", 0.6648, 0.1467, 0.0586], ["S", 0.3302, 0.8123, 0.0018], ["S", 0.3301, 0.8138, 0.1159], ["W", 0.8297, 0.48, 0.059], ["S", 0.4971, 0.1469, 0.0015], ["S", 0.4974, 0.1463, 0.1146], ["W", 0.9969, 0.813, 0.0591], ["S", 0.6633, 0.4806, 0.0018], ["S", 0.6634, 0.4797, 0.1165], ["W", 0.996, 0.312, 0.0598], ["S", 0.6639, 0.9793, 0.0019], ["S", 0.6638, 0.9807, 0.1161], ["N", 0.688, 0.6727, 0.6362], ["O", 0.0379, 0.8946, 0.2212], ["O", 0.044, 0.6837, 0.641], ["O", 0.3048, 0.5177, 0.4889], ["Si", 0.4714, 0.825, 0.6991], ["O", 0.8782, 0.2054, 0.6502], ["O", 0.9361, 0.1679, 0.7816], ["O", 0.1044, 0.9869, 0.5028], ["Si", 0.1521, 0.1201, 0.3286], ["Si", 0.7663, 0.0452, 0.6693], ["Ta", 0.2097, 0.7595, 0.7788], ["O", 0.4185, 0.718, 0.6544], ["Si", 0.1627, 0.9933, 0.847], ["Ta", 0.6923, 0.3782, 0.3696], ["N", 0.0894, 0.2271, 0.4792], ["O", 0.5569, 0.2339, 0.3253], ["O", 0.121, 0.0867, 0.3863], ["O", 0.7373, 0.4473, 0.4358], ["O", 0.3528, 0.4465, 0.6411], ["O", 0.0111, 0.6355, 0.7697], ["O", 0.5988, 0.972, 0.4016], ["O", 0.7239, 0.8298, 0.7995], ["O", 0.8137, 0.5915, 0.7036], ["O", 0.3271, 0.8104, 0.7244], ["O", 0.2977, 0.2795, 0.3224], ["Ta", 0.4128, 0.9484, 0.4543], ["Ta", 0.4932, 0.663, 0.5032], ["O", 0.2856, 0.6159, 0.9161], ["O", 0.713, 0.9695, 0.6101], ["O", 0.5889, 0.5082, 0.3372], ["O", 0.4478, 0.9078, 0.5863], ["Si", 0.0503, 0.0107, 0.5554], ["Ta", 0.878, 0.9776, 0.7674], ["N", 0.566, 0.137, 0.4608], ["O", 0.1699, 0.1462, 0.5862], ["O", 0.9166, 0.2516, 0.549], ["Si", 0.8728, 0.6511, 0.7572], ["O", 0.3415, 0.7661, 0.4062], ["Si", 0.9308, 0.1582, 0.5056], ["O", 0.9058, 0.2008, 0.2166], ["Ta", 0.5708, 0.3612, 0.4768], ["Ta", 0.7637, 0.8169, 0.5934], ["O", 0.1187, 0.6179, 0.3533], ["O", 0.1749, 0.7075, 0.5639], ["Si", 0.3637, 0.3742, 0.6912], ["Si", 0.1928, 0.3886, 0.4562], ["Si", 0.0814, 0.8453, 0.6344], ["O", 0.4376, 0.9364, 0.3002], ["Si", 0.3454, 0.5796, 0.6205], ["O", 0.0679, 0.7145, 0.2762], ["O", 0.2447, 0.36, 0.731], ["O", 0.0942, 0.0846, 0.7394], ["O", 0.9459, 0.828, 0.7604], ["O", 0.5024, 0.335, 0.4026], ["Si", 0.8552, 0.2754, 0.599], ["O", 0.5788, 0.7098, 0.4309], ["O", 0.4691, 0.5826, 0.8227], ["O", 0.44, 0.2128, 0.5864], ["Si", 0.6957, 0.1295, 0.429], ["N", 0.211, 0.9394, 0.7908], ["O", 0.9908, 0.4349, 0.2854], ["O", 0.5513, 0.3426, 0.8674], ["Ta", 0.4133, 0.0807, 0.2903], ["N", 0.2421, 0.9579, 0.6091], ["O", 0.2791, 0.6867, 0.8217], ["O", 0.6834, 0.7517, 0.5331], ["O", 0.2837, 0.3395, 0.4211], ["N", 0.8365, 0.5373, 0.3312], ["N", 0.5863, 0.9956, 0.6781], ["Si", 0.2939, 0.8754, 0.5674], ["N", 0.364, 0.5791, 0.36], ["Ta", 0.5339, 0.7769, 0.3785], ["O", 0.4249, 0.6282, 0.5695], ["O", 0.4753, 0.8223, 0.4905], ["O", 0.3713, 0.2244, 0.4863], ["O", 0.9247, 0.4459, 0.5997], ["O", 0.6626, 0.3804, 0.539], ["O", 0.3248, 0.2147, 0.6701], ["O", 0.1781, 0.5272, 0.6225], ["Ta", 0.7578, 0.6745, 0.3087], ["O", 0.6592, 0.7782, 0.3324], ["Si", 0.2952, 0.1378, 0.6158], ["O", 0.7372, 0.5967, 0.7921], ["O", 0.8102, 0.1199, 0.4643], ["N", 0.2048, 0.3812, 0.228], ["Ta", 0.5885, 0.643, 0.7717], ["N", 0.2953, 0.1144, 0.8829], ["Si", 0.3848, 0.2889, 0.8672], ["O", 0.319, 0.2826, 0.8126], ["Ta", 0.1444, 0.252, 0.7874], ["N", 0.9685, 0.8725, 0.5975], ["O", 0.6443, 0.4061, 0.6388], ["O", 0.282, 0.9994, 0.4271], ["Si", 0.1115, 0.9489, 0.7439], ["N", 0.2065, 0.0147, 0.2997], ["N", 0.8158, 0.9577, 0.704], ["O", 0.1193, 0.8969, 0.6911], ["Si", 0.6081, 0.3055, 0.5912], ["O", 0.5419, 0.5087, 0.4874], ["O", 0.0627, 0.0571, 0.8292], ["Si", 0.0665, 0.8629, 0.277], ["O", 0.3171, 0.9338, 0.5132], ["Ta", 0.0267, 0.2898, 0.2625], ["O", 0.736, 0.6539, 0.2458], ["O", 0.912, 0.0229, 0.5396], ["O", 0.082, 0.8396, 0.8736], ["O", 0.5255, 0.7547, 0.7389], ["O", 0.7619, 0.2519, 0.3867], ["O", 0.4476, 0.1433, 0.2255], ["Si", 0.5845, 0.0174, 0.6142], ["N", 0.6721, 0.1912, 0.5985], ["Si", 0.0006, 0.5741, 0.3112], ["N", 0.5303, 0.4916, 0.7155], ["Ta", 0.4078, 0.423, 0.3653], ["O", 0.3495, 0.3988, 0.8959], ["N", 0.1278, 0.3866, 0.8324], ["Si", 0.2317, 0.6039, 0.3858], ["O", 0.1341, 0.4694, 0.4212], ["Si", 0.6662, 0.5388, 0.6721], ["Si", 0.0783, 0.5874, 0.6051], ["Ta", 0.2063, 0.1177, 0.4511], ["O", 0.0345, 0.1495, 0.3036], ["Ta", 0.302, 0.5297, 0.8654], ["O", 0.9397, 0.8382, 0.3144], ["H", 0.2985, 0.4449, 0.244], ["H", 0.9491, 0.8231, 0.2078], ["H", 0.2198, 0.3669, 0.1925], ["H", 0.4789, 0.1312, 0.1938], ["H", 0.0641, 0.8344, 0.9083], ["H", 0.6164, 0.435, 0.855], ["H", 0.3327, 0.0793, 0.9101], ["H", 0.0316, 0.3782, 0.8357]]}, "structure_after_r2scan": {"lattice_angstrom": [[10.97, 0.0, 0.0], [-5.485, 9.5, 0.0], [0.0, 0.0, 27.322]], "sites_fractional": [["W", 0.1368, 0.6126, 0.0613], ["S", 0.803, 0.2786, 0.004], ["S", 0.8034, 0.2789, 0.119], ["W", 0.3029, 0.945, 0.0617], ["S", 0.9698, 0.612, 0.0039], ["S", 0.9699, 0.612, 0.119], ["W", 0.1363, 0.1118, 0.0613], ["S", 0.8028, 0.7782, 0.0042], ["S", 0.8036, 0.7791, 0.119], ["W", 0.3031, 0.4454, 0.0613], ["S", 0.9697, 0.1119, 0.0038], ["S", 0.97, 0.1113, 0.1187], ["W", 0.4696, 0.7789, 0.0616], ["S", 0.1357, 0.4446, 0.0041], ["S", 0.1356, 0.4455, 0.1184], ["W", 0.4701, 0.2796, 0.0618], ["S", 0.1364, 0.9448, 0.0039], ["S", 0.1365, 0.9456, 0.1187], ["W", 0.6364, 0.612, 0.0618], ["S", 0.3035, 0.2786, 0.0043], ["S", 0.3023, 0.2783, 0.119], ["W", 0.8033, 0.9453, 0.0614], ["S", 0.4702, 0.6123, 0.0042], ["S", 0.4695, 0.612, 0.1191], ["W", 0.6371, 0.1122, 0.0616], ["S", 0.3034, 0.7799, 0.0043], ["S", 0.303, 0.7786, 0.1192], ["W", 0.803, 0.4453, 0.0615], ["S", 0.4699, 0.1124, 0.0044], ["S", 0.47, 0.1121, 0.1189], ["W", 0.9698, 0.7785, 0.0615], ["S", 0.6362, 0.4457, 0.0042], ["S", 0.6371, 0.4458, 0.1193], ["W", 0.9693, 0.278, 0.0615], ["S", 0.6364, 0.9453, 0.0041], ["S", 0.6369, 0.9454, 0.119], ["N", 0.6955, 0.6868, 0.6311], ["O", 0.0384, 0.8989, 0.2273], ["O", 0.0588, 0.6971, 0.6398], ["O", 0.3204, 0.5297, 0.4861], ["Si", 0.4812, 0.837, 0.6967], ["O", 0.8878, 0.2184, 0.6482], ["O", 0.9474, 0.1811, 0.7791], ["O", 0.1204, 0.0034, 0.5029], ["Si", 0.1581, 0.1187, 0.33], ["Si", 0.7768, 0.0574, 0.6669], ["Ta", 0.2185, 0.7715, 0.7756], ["O", 0.4304, 0.7292, 0.6522], ["Si", 0.172, 0.0055, 0.845], ["Ta", 0.6962, 0.3696, 0.3699], ["N", 0.1035, 0.239, 0.4803], ["O", 0.54, 0.2038, 0.3317], ["O", 0.122, 0.0892, 0.3877], ["O", 0.755, 0.4453, 0.4342], ["O", 0.3648, 0.4599, 0.6376], ["O", 0.0194, 0.6496, 0.7659], ["O", 0.599, 0.9768, 0.405], ["O", 0.7346, 0.8448, 0.7971], ["O", 0.8248, 0.6155, 0.6998], ["O", 0.3367, 0.8248, 0.721], ["O", 0.2991, 0.2779, 0.3238], ["Ta", 0.424, 0.9607, 0.4535], ["Ta", 0.5083, 0.6807, 0.4973], ["O", 0.2822, 0.6217, 0.9143], ["O", 0.7227, 0.9834, 0.6074], ["O", 0.5616, 0.51, 0.3175], ["O", 0.4566, 0.9221, 0.5852], ["Si", 0.0631, 0.0246, 0.5552], ["Ta", 0.8883, 0.9921, 0.7648], ["N", 0.5792, 0.1543, 0.4584], ["O", 0.1796, 0.1611, 0.5864], ["O", 0.9255, 0.264, 0.5473], ["Si", 0.8824, 0.6674, 0.7541], ["O", 0.3321, 0.7667, 0.4108], ["Si", 0.9428, 0.1699, 0.5049], ["O", 0.9259, 0.2159, 0.2166], ["Ta", 0.5888, 0.3789, 0.4749], ["Ta", 0.7739, 0.8324, 0.5889], ["O", 0.1013, 0.6216, 0.3597], ["O", 0.1829, 0.7244, 0.561], ["Si", 0.3763, 0.391, 0.6884], ["Si", 0.2045, 0.3983, 0.4553], ["Si", 0.0915, 0.8573, 0.6331], ["O", 0.4382, 0.8963, 0.3251], ["Si", 0.3608, 0.5947, 0.6161], ["O", 0.0646, 0.707, 0.2777], ["O", 0.2565, 0.3746, 0.7284], ["O", 0.1054, 0.099, 0.7366], ["O", 0.9559, 0.8441, 0.7583], ["O", 0.5295, 0.3761, 0.3972], ["Si", 0.8652, 0.2894, 0.5973], ["O", 0.5613, 0.717, 0.4247], ["O", 0.4797, 0.5996, 0.8225], ["O", 0.4499, 0.2275, 0.5845], ["Si", 0.7055, 0.1351, 0.4288], ["N", 0.2191, 0.9502, 0.7894], ["O", 0.9928, 0.4303, 0.2922], ["O", 0.5574, 0.3563, 0.869], ["Ta", 0.4103, 0.0378, 0.3026], ["N", 0.2522, 0.9729, 0.6081], ["O", 0.2854, 0.7007, 0.8198], ["O", 0.6989, 0.7713, 0.5278], ["O", 0.2907, 0.3466, 0.4186], ["N", 0.8207, 0.5268, 0.3285], ["N", 0.5974, 0.0074, 0.676], ["Si", 0.3037, 0.8916, 0.5656], ["N", 0.3505, 0.5856, 0.3562], ["Ta", 0.5182, 0.7886, 0.3696], ["O", 0.4426, 0.6442, 0.5658], ["O", 0.4864, 0.8401, 0.4911], ["O", 0.3901, 0.2449, 0.4822], ["O", 0.9371, 0.4602, 0.5979], ["O", 0.6743, 0.3985, 0.538], ["O", 0.3383, 0.2304, 0.669], ["O", 0.1929, 0.5431, 0.6177], ["Ta", 0.7464, 0.6766, 0.305], ["O", 0.6506, 0.7836, 0.3281], ["Si", 0.3065, 0.1529, 0.6148], ["O", 0.7474, 0.6122, 0.789], ["O", 0.8214, 0.1273, 0.4638], ["N", 0.22, 0.4035, 0.2336], ["Ta", 0.5975, 0.6575, 0.7709], ["N", 0.3038, 0.1268, 0.881], ["Si", 0.3908, 0.3028, 0.8675], ["O", 0.329, 0.301, 0.8122], ["Ta", 0.156, 0.2662, 0.7846], ["N", 0.9788, 0.8844, 0.5963], ["O", 0.6551, 0.4215, 0.6372], ["O", 0.2984, 0.0174, 0.4247], ["Si", 0.1227, 0.9635, 0.7422], ["N", 0.21, 0.0031, 0.3054], ["N", 0.8274, 0.9698, 0.7012], ["O", 0.1299, 0.9073, 0.6901], ["Si", 0.618, 0.3206, 0.5897], ["O", 0.566, 0.531, 0.4827], ["O", 0.0761, 0.0729, 0.8261], ["Si", 0.0626, 0.8551, 0.2817], ["O", 0.3307, 0.9551, 0.5121], ["Ta", 0.0379, 0.2944, 0.265], ["O", 0.7541, 0.6811, 0.2418], ["O", 0.9241, 0.0354, 0.5392], ["O", 0.0855, 0.8536, 0.8723], ["O", 0.5338, 0.768, 0.7376], ["O", 0.7739, 0.2497, 0.3838], ["O", 0.4635, 0.0554, 0.2378], ["Si", 0.5941, 0.0319, 0.6125], ["N", 0.682, 0.2063, 0.5967], ["Si", 0.9925, 0.5688, 0.3139], ["N", 0.5417, 0.5091, 0.7126], ["Ta", 0.4094, 0.437, 0.3605], ["O", 0.3546, 0.4111, 0.8965], ["N", 0.1364, 0.3984, 0.83], ["Si", 0.2235, 0.6095, 0.3877], ["O", 0.1337, 0.4715, 0.4227], ["Si", 0.6757, 0.5567, 0.6688], ["Si", 0.091, 0.6022, 0.6023], ["Ta", 0.2185, 0.1315, 0.4503], ["O", 0.0407, 0.1428, 0.302], ["Ta", 0.3073, 0.5406, 0.8643], ["O", 0.9352, 0.8245, 0.3198], ["H", 0.3109, 0.4674, 0.2515], ["H", 0.9435, 0.8363, 0.2157], ["H", 0.2358, 0.4103, 0.197], ["H", 0.4601, 0.0726, 0.2032], ["H", 0.0694, 0.8505, 0.9071], ["H", 0.6241, 0.4554, 0.8684], ["H", 0.3441, 0.0918, 0.9073], ["H", 0.0383, 0.384, 0.8348]]}, "definitions": "The barrier for holes is the channel's valence edge less the insulator's, and that for electrons is the insulator's conduction edge less the channel's. By our own rule, the glass's valence edge passes over one filled level for every 20 anions, which in oxides usually puts it 0.2 to 0.7 eV under the highest, and with nitrogen can put it further. Its conduction edge passes over up to as many empty levels that are spread over fewer than ten atoms.", "run_times": ["r²SCAN and HSE06 on the channel in our DFT code, 2 runs (3 to 12 atoms): 22 to 28 s each on 16 vCPUs (AMD EPYC, Intel Xeon).", "melt, quench and vibrations of the glass with PET-MAD, 6 runs (105 atoms): 845 to 952 s each on 4 vCPUs (Intel Xeon).", "r²SCAN relaxation of the glass in our DFT code, 6 runs (105 atoms): 141 to 367 s each on 16 vCPUs (AMD EPYC, Intel Xeon).", "levels of the glass in our DFT code, once with HSE06 and twice with dielectric-dependent PBE0, 6 runs (105 atoms): 187 to 433 s each on 16 vCPUs (AMD EPYC, Intel Xeon).", "melt and quench of the film with PET-MAD, 16 runs (132 atoms): 909 to 2,405 s each on 4 vCPUs (AMD EPYC, Intel Xeon).", "relaxation of the sheet on the film with PET-MAD and D3, 16 runs (168 atoms): 237 to 1,228 s each on 4 vCPUs (AMD EPYC, Intel Xeon).", "r²SCAN+rVV10 relaxation of the stack in our DFT code, 16 runs (168 atoms): 63 to 163 s each on 16 vCPUs (AMD EPYC, Intel Xeon)."]}